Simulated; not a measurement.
{"material": "amorphous Hf₇₀Al₃₀ oxynitride with 50% N", "nominal_atomic_percent": {"Al": 12.1, "Hf": 28.23, "N": 29.84, "O": 29.84}, "how_its_cells_were_made": "The learned potential PET-MAD-S 1.6 cooled 6 melts of about 101 atoms (starting temperature 4300 to 4400 K) at 94 to 98 K/ps, with its pressure corrected to DFT's, to 45% of their starting temperature, and then to 300 K in a few ps. VASP, in r²SCAN+rVV10 without spin, then relaxed each glass's atoms and volume at 0 K. Springs kept the hot anions from pairing. So fast a quench leaves more disorder than a real glass has, and the composition may really crystallise or unmix.", "cell": "Number 1 of 6. One cell's values scatter about the glass's.", "atoms_in_the_cell": {"Al": 12, "Hf": 28, "N": 30, "O": 29}, "structure": {"method": "A learned potential's quench, last relaxed in r²SCAN+rVV10 by our DFT code.", "cubic_cell_side_angstrom": 10.795, "positions_angstrom": {"Al": [[1.4, 4.96, 7.15], [5.62, 2.29, 5.86], [7.76, 3.94, 7.62], [0.98, 9.63, 1.6], [3.96, 7.12, 8.11], [5.71, 1.82, 3.02], [0.15, 10.08, 9.41], [4.59, 4.39, 7.12], [5.82, 9.56, 2.14], [6.83, 6.69, 2.32], [4.81, 7.3, 0.47], [4.85, 7.21, 3.96]], "Hf": [[7.49, 3.54, 0.43], [9.54, 8.29, 3.98], [1.89, 7.52, 10.07], [7.51, 6.38, 9.38], [2.71, 10.44, 7.37], [2.73, 4.49, 10.05], [2.11, 6.03, 2.17], [8.55, 0.61, 8.62], [3.72, 0.42, 4.42], [2.31, 2.17, 2.08], [7.91, 0.47, 3.7], [1.98, 7.77, 5.42], [0.62, 0.01, 4.93], [7.01, 0.66, 0.54], [6.09, 9.25, 9.36], [9.67, 5.24, 5.66], [9.76, 5.75, 1.78], [7.29, 4.1, 3.94], [9.98, 7.79, 7.23], [3.3, 10.19, 10.53], [8.57, 8.55, 0.68], [10.68, 2.45, 0.02], [10.75, 2.94, 3.84], [5.12, 1.84, 8.84], [0.17, 2.33, 7.55], [10.36, 5.42, 9.6], [6.86, 6.77, 6.14], [2.88, 3.43, 4.73]], "N": [[6.63, 7.66, 10.78], [1.05, 0.65, 6.84], [5.53, 0.01, 3.43], [8.98, 5.63, 7.93], [0.88, 3.96, 8.72], [3.61, 5.87, 0.58], [4.16, 1.2, 6.21], [9.04, 6.67, 10.68], [8.81, 7.18, 5.56], [8.53, 7.36, 2.45], [7.7, 10.06, 1.97], [1.82, 9.45, 9.17], [4.03, 2.38, 3.16], [5.3, 10.21, 0.4], [9.53, 4.09, 0.31], [0.61, 6.43, 6.38], [7.63, 4.69, 5.89], [4.17, 8.18, 9.65], [9.33, 4.48, 3.64], [5.29, 7.79, 2.27], [2.48, 9.76, 5.03], [1.78, 1.59, 4.13], [10.64, 1.09, 9.3], [1.82, 4.14, 3.05], [0.44, 3.66, 5.83], [3.56, 0.63, 9.01], [6.84, 2.13, 4.56], [0.91, 5.85, 0.45], [6.52, 0.37, 8.49], [7.25, 2.17, 2.03]], "O": [[2.94, 4.67, 6.43], [7.19, 5.04, 1.76], [0.33, 6.81, 3.03], [10.52, 9.43, 0.31], [9.76, 1.28, 4.37], [2.19, 8.38, 1.15], [2.15, 0.2, 1.29], [3.11, 8.18, 6.99], [8.86, 2.45, 7.6], [7.98, 9.96, 10.11], [0.13, 8.81, 5.66], [9.68, 9.65, 8.16], [4.87, 3.86, 5.36], [5.24, 6.01, 7.52], [1.98, 2.88, 0.21], [4.01, 3.71, 8.73], [2.6, 6.08, 8.67], [0.14, 2.03, 1.94], [6.24, 5.98, 3.95], [8.47, 9.75, 4.76], [5.79, 2.32, 10.64], [0.13, 9.67, 3.12], [3.12, 6.8, 3.99], [7.1, 7.89, 7.98], [6.08, 3.09, 7.4], [0.21, 7.29, 8.96], [8.43, 1.79, 10.36], [7.1, 4.4, 9.36], [5.49, 7.95, 5.38]]}}, "density": {"method": "The volume that VASP's r²SCAN+rVV10 gave after the learned potential's quench.", "known_error": "It was 4% from the measured density (root mean square) in 45 oxide glasses and dense films.", "g_per_cm3": 8.19}, "thermal_conductivity": {"method": "Calculated by the harmonic theory of Allen and Feldman, in r²SCAN+rVV10 without spin, by our plane-wave PAW DFT code. That relaxed the cell's atoms again at its volume, to 0.003 eV/Å, and found its force constants by perturbation theory, at 500 eV and Γ. They were interpolated to 4×4×4 wavevectors, with the long-ranged forces of the Born charges. A mode's diffusivity sums its couplings to the others by the heat flux, and we gave that sum's delta function a Gaussian's standard deviation of 1.3 meV, which is four spacings of the lower half of the modes. The modes have Bose–Einstein statistics, and the structure is frozen at every temperature. Anharmonicity, the long free paths of sound waves, any electrons' heat and a film's interfaces are left out.", "known_error": "It usually reads low, and it failed its check on films. For about 55 bulk oxide glasses at room temperature, it gave a median 0.8 of the measured value, and 0.65 to 1.1 for eight in ten. About a quarter of those were measured as diffusivities, which we multiplied by our own heat capacities. For 19 oxide and nitride films the median was 0.8 too, but that range was 0.5 to 1.6, and it predicted the changes between one laboratory's films no better than assuming none. In–Zn and In–Ga–Zn oxides read 0.45 to 0.75, and no oxide of Hf or Zr could be checked. Other temperatures are nearly unchecked, and the cold values can be much lower still, as Si₃N₄'s was at 100 K.", "at_300_k_w_per_m_k": 0.715, "along_x_y_and_z_at_300_k_w_per_m_k": [0.65, 0.784, 0.71], "by_temperature_w_per_m_k": {"100 K": 0.327, "150 K": 0.46, "200 K": 0.568, "250 K": 0.652, "300 K": 0.715, "400 K": 0.796, "500 K": 0.842, "600 K": 0.87}}, "dielectric_response": {"method": "Perturbation theory in r²SCAN+rVV10 by our DFT code, on a shifted 2×2×2 mesh, with the ions' part from the harmonic modes at Γ. One soft mode can dominate that part in a cell.", "known_error": "These weren't themselves checked against measurements. In 356 oxide cells both constants were a median 2% above those of a method in VASP, whose static constant erred by about 25% against measured oxides. That one was 1.6 to 1.8 times too high for five of nine films with much La or Zr, and only 0.4 to 0.6 of the four highest measured constants, those of Nb₂O₅, SrTa₂O₆, LaLuO₃ and a bismuth borate.", "electronic_dielectric_constant": 5.34, "static_dielectric_constant": 22.4, "mean_born_charges_e": {"Al": 2.87, "Hf": 4.73, "N": -3.13, "O": -2.52}}, "run_times": ["r²SCAN+rVV10 relaxation, perturbation theory with a field and Allen–Feldman sums in our DFT code (99 atoms): 668 s on 16 vCPUs (AMD EPYC)."]}